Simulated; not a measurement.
{"formula": "Ag(BF4)2", "space_group": "C2/m", "property": "effective masses", "method": {"name": "r²SCAN+rVV10 without spin–orbit coupling or phonons, as the bare bands' conductivity masses, averaged over each edge's carriers at 300 K", "program": "The DFT code and BoltzTraP2 26.3.1", "known_error": "We have no test on magnets or on bands as narrow as its electrons' and holes', whose masses depend strongly on the functional, and whose real carriers often hop as small polarons."}, "notes": ["The layers lie in the ab plane.", "A carrier's mass is the harmonic mean over directions.", "The distance to the next band is the least at one k-point, among the states within 0.1 eV of the edge.", "A density-of-states mass is that of one band with both spins which would hold as many carriers.", "The moments are held in their order, which a real crystal may have lost at 300 K. Another order, even of nearly the same energy, can halve or double a heavy mass.", "Coordinates of k are in the reciprocal axes of the conventional cell.", "The remaining notes are on the crystal's structure and ground state.", "Without a U, the gap in r²SCAN+rVV10 of a compound with moments on an open d shell can be several times too narrow.", "r²SCAN+rVV10 can choose the wrong magnetic order, or give one to a crystal that really has none."], "caution": "Some of these results are doubtful; see the notes after them.", "values": {"electron_mass_mₑ": 12, "electron_masses_by_direction_mₑ": {"along b": 6.5, "at 20° from a": 16, "at 20° from the normal to the ab plane": 29}, "electron_mass_within_layers_mₑ": 9.4, "electron_density_of_states_mass_mₑ": 8.0, "effective_density_of_conduction_states_at_300_K_per_cm3": 5.6e+20, "conduction_bottom_at": "near k = (0.71, 0, −0.43)", "distance_to_the_next_conduction_band_of_its_spin_eV": "over 5", "distance_to_the_conduction_bottom_of_the_other_spin_eV": "over 5", "hole_mass_mₑ": 3.5, "hole_masses_by_direction_mₑ": {"along b": 1.4, "at 13° from [101]": 8.0, "at 20° from [10−1]": 40}, "hole_mass_within_layers_mₑ": 2.6, "hole_density_of_states_mass_mₑ": 3.6, "effective_density_of_valence_states_at_300_K_per_cm3": 1.7e+20, "valence_top_at": "zone-boundary point k = (1, 0, 0)", "distance_to_the_next_valence_band_of_its_spin_eV": 0.35, "distance_to_the_valence_top_of_the_other_spin_eV": 0.21}, "structure": {"cell": {"a": 8.706, "b": 5.93, "c": 4.756, "beta": 92.8}, "sites": [["Ag", "2a", 0, 0, 0], ["B", "4i", 0.3182, 0, 0.671], ["F", "4i", 0.1465, 0, 0.67], ["F", "4i", 0.3519, 0, 0.3964], ["F", "8j", 0.1334, 0.3076, 0.1838]], "relaxed_in": "r²SCAN+rVV10", "starting_structure": "a calculated one from the Alexandria database"}, "ground_state": {"method": "r²SCAN+rVV10", "program": "dft", "energy_above_hull_meV_per_atom": 11, "magnetic_order": "ferromagnetic", "kind_of_order_is_decided_in_this_method": false}, "notes_on_the_results": {"notes": ["Electrons, whose edge lies at a point near k = (0.71, 0, −0.43): 6.54 mₑ along b, 15.9 at 20° from a and 28.7 at 20° from the normal to the ab plane, with a harmonic mean of 12.0. Within the layers the mass runs from 6.54 mₑ along b to 16.8 along a, with a harmonic mean of 9.42. Their density-of-states mass, that of one band with both spins which would hold as many carriers as all their valleys do, is 7.95 mₑ. At the edge's own wavevector, the next band of its spin lies 7.31 eV higher. Among the states within 0.1 eV of the edge, that vertical distance falls to about 5.68 eV. The other spin's edge lies about 5.60 eV higher.", "HSE06 puts the conduction bottom at zone-boundary point k = (1, 0, −0.5), so the electrons' masses may differ from these.", "The gap of these bands, 1.05 eV, is well under HSE06's, 2.99, so their edges may be other states than the real ones, or have other shapes.", "The remaining notes are on the crystal's structure and ground state.", "The crystal's relaxation moved far from the starting structure.", "The magnetic order is undecided, since the lowest states are too close to rank with confidence.", "The gap depends on the order: in r²SCAN+rVV10 and on the same k-points, another state, with opposed spins and no net moment, has a gap that is 0.16 eV wider."]}, "run_times": {"this_property": ["r²SCAN+rVV10 single point with band energies, 6 runs (11 atoms, 384 k-points, spin-polarised): from 11 s (bands at 1 k-point) to 21 s (bands at 291 k-points) on 16 vCPUs (AMD EPYC), summing to 1.8 min.", "BoltzTraP2, band interpolation and Boltzmann transport (11 atoms, 5 bands, 625 irreducible k-points): 10 s on 4 vCPUs (Intel Xeon).", "Together these used 29 vCPU-minutes."]}}